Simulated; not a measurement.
{"material": "amorphous Ba₀.₆Ti₀.₄O₁.₂N₀.₁₃ on GaN", "family": "amorphous insulators on GaN and silicon carbide", "design": {"channel": "GaN", "host": "Ba", "guest": "Ti", "share": 0.4, "nitrogen": 0.1}, "what": "one cell of amorphous Ba₀.₆Ti₀.₄O₁.₂N₀.₁₃", "formula": "Ba25Ti17N6O50", "method": "Quenched from the melt with the learned potential PET-MAD, which also gave the vibrations, and relaxed with its cell in r²SCAN (our DFT code). The gap with vibrations is from one snapshot, so its difference from the gap at rest is noisy. A gap is at Γ. It passes over one filled level for every 20 anions, and up to as many empty ones that are spread over fewer than ten atoms. The optical permittivity is from r²SCAN in VASP.", "check_against_measurements": {"summary": "Barriers for holes were compared with 18 photoemission values from three groups, mostly of simple oxides on GaN. A change of insulator within one group's values was 0.63 eV off, against 1.03 eV for predicting no change, but among the metal oxides alone it was hardly better than predicting no change. Barriers for electrons failed the same check (1.6 eV off, no better than no change), and oxynitrides, the interface's own dipole and the other properties are unchecked.", "properties": {"barrier for holes": {"bar": "missed, with an error in a change of 0.63 eV, where 0.5 was allowed and predicting no change gives 1.03", "least_change_taken_as_resolved": "0.65 eV"}}, "failed": {"barrier for electrons": "an error in a change of 1.63 eV, against a bar of 0.50 and 1.60 for predicting no change"}}, "known_limit": "Against 12 measured cases on GaN and SiC, ten of this method's conduction edges were within about 0.8 eV, as often high as low. MgO's was about 3 eV too low, and that of an oxide of Al and Ti 1.5 eV too high. So a change in the barrier for electrons between insulators was no better than predicting none.", "caveats": ["By our own rule, a cell is partly crystallised if its cations' strongest Bragg peak is over half a perfect crystal's. Glassy ones have 0.15 to 0.4 of it, and some lie between.", "The hybrid's gaps of these glasses can miss those of real films by about 2 eV either way. Silica's is 9.9 eV against a measured 8.9 (Afanas'ev and Stesmans, 2000), and MgO's barriers on GaN are 2.3 eV for holes and 0.1 for electrons, against a measured 1.2 and 2.8 (Supardan and colleagues, 2019)."], "quench_ps": 14.1, "partly_crystallised": false, "density_g_cm3": 4.621, "optical_permittivity_zz": 3.736, "gap_ev": {"r2scan": 3.224, "hse06": 4.263, "dielectric_dependent_pbe0": 5.157, "dielectric_dependent_pbe0_with_vibrations": 5.024}, "cations": {"Ba": {"anions_around": 6.16, "median_bond_angstrom": 2.77}, "Ti": {"anions_around": 4.118, "median_bond_angstrom": 1.844}}, "largest_force_left_ev_angstrom": 0.045, "structure_from_learned_potential": {"lattice_angstrom": [[12.331, 0.0, 0.0], [0.0, 12.331, 0.0], [0.0, 0.0, 12.331]], "sites_fractional": [["N", 0.55, 0.2507, 0.7407], ["Ba", 0.1581, 0.1172, 0.1917], ["Ba", 0.804, 0.7422, 0.2267], ["Ba", 0.1103, 0.3104, 0.9731], ["O", 0.0842, 0.5972, 0.6047], ["O", 0.7443, 0.5211, 0.2199], ["Ti", 0.1883, 0.071, 0.8471], ["Ba", 0.1996, 0.1348, 0.5355], ["Ba", 0.5537, 0.8474, 0.4205], ["Ti", 0.701, 0.0431, 0.5416], ["O", 0.4372, 0.4439, 0.6169], ["O", 0.9461, 0.8862, 0.7685], ["Ba", 0.9244, 0.0817, 0.7033], ["Ti", 0.4854, 0.385, 0.4919], ["O", 0.3736, 0.3999, 0.4052], ["O", 0.4069, 0.7175, 0.7902], ["O", 0.3379, 0.0199, 0.39], ["O", 0.7664, 0.9286, 0.5985], ["Ba", 0.3598, 0.4446, 0.2126], ["O", 0.7276, 0.3664, 0.7943], ["Ba", 0.813, 0.3756, 0.5531], ["Ba", 0.1311, 0.6957, 0.2226], ["O", 0.7091, 0.7144, 0.4096], ["O", 0.1799, 0.5539, 0.3767], ["N", 0.5327, 0.2188, 0.9792], ["Ti", 0.6329, 0.2561, 0.0925], ["O", 0.6637, 0.0274, 0.4004], ["O", 0.7351, 0.3061, 0.9954], ["N", 0.3681, 0.7891, 0.2855], ["Ba", 0.8705, 0.1239, 0.0156], ["Ti", 0.0608, 0.527, 0.7441], ["O", 0.2334, 0.9356, 0.813], ["Ti", 0.8622, 0.3741, 0.8557], ["Ti", 0.504, 0.7517, 0.8932], ["O", 0.121, 0.5101, 0.0607], ["O", 0.951, 0.6696, 0.0867], ["Ba", 0.3072, 0.906, 0.0174], ["O", 0.2982, 0.8237, 0.5166], ["O", 0.567, 0.0321, 0.6148], ["N", 0.0483, 0.6317, 0.8514], ["Ti", 0.6705, 0.4183, 0.2939], ["Ba", 0.3274, 0.6061, 0.5199], ["O", 0.2998, 0.2792, 0.096], ["Ti", 0.4728, 0.7343, 0.1866], ["O", 0.4967, 0.5936, 0.1958], ["Ba", 0.2743, 0.6068, 0.9269], ["O", 0.3992, 0.0726, 0.122], ["O", 0.0585, 0.9478, 0.5423], ["Ba", 0.9397, 0.4207, 0.2278], ["O", 0.7803, 0.3272, 0.3301], ["O", 0.125, 0.1357, 0.7345], ["Ti", 0.3906, 0.1839, 0.0292], ["O", 0.9905, 0.4211, 0.4449], ["O", 0.595, 0.8135, 0.2107], ["O", 0.1496, 0.8895, 0.3177], ["O", 0.5091, 0.2353, 0.4989], ["O", 0.5301, 0.6712, 0.5414], ["O", 0.3602, 0.1281, 0.661], ["Ba", 0.0008, 0.8478, 0.9638], ["O", 0.4449, 0.7482, 0.0347], ["O", 0.1822, 0.7649, 0.0389], ["N", 0.6117, 0.4599, 0.4358], ["O", 0.7954, 0.1552, 0.5463], ["O", 0.8075, 0.9203, 0.016], ["Ba", 0.6245, 0.524, 0.0337], ["Ba", 0.8707, 0.7602, 0.5351], ["Ba", 0.3679, 0.3438, 0.8014], ["Ti", 0.0073, 0.5748, 0.9908], ["O", 0.9119, 0.4589, 0.9724], ["Ba", 0.1142, 0.8108, 0.69], ["Ti", 0.0361, 0.9527, 0.3981], ["O", 0.5217, 0.8949, 0.8731], ["Ba", 0.8366, 0.1293, 0.3198], ["O", 0.0489, 0.0951, 0.3664], ["Ba", 0.4054, 0.9089, 0.6894], ["O", 0.7458, 0.5855, 0.593], ["Ba", 0.5025, 0.1377, 0.312], ["Ti", 0.2897, 0.881, 0.38], ["O", 0.4585, 0.4976, 0.9097], ["Ba", 0.6147, 0.9657, 0.06], ["N", 0.5717, 0.3469, 0.1977], ["O", 0.6365, 0.6932, 0.8782], ["O", 0.9075, 0.9023, 0.3561], ["O", 0.9321, 0.2492, 0.8604], ["O", 0.936, 0.4415, 0.7409], ["O", 0.6871, 0.1348, 0.1585], ["Ti", 0.4976, 0.1655, 0.6337], ["O", 0.1014, 0.0557, 0.9667], ["O", 0.303, 0.1506, 0.9092], ["O", 0.7226, 0.1122, 0.8451], ["Ba", 0.7405, 0.881, 0.8125], ["Ti", 0.0559, 0.5494, 0.4545], ["Ba", 0.5845, 0.5339, 0.7402], ["O", 0.1758, 0.4509, 0.7925], ["Ti", 0.646, 0.2353, 0.8559], ["O", 0.0063, 0.2359, 0.1442], ["O", 0.9735, 0.6457, 0.3813], ["Ti", 0.6482, 0.6046, 0.4871]]}, "structure_after_r2scan": {"lattice_angstrom": [[12.372, -0.129, 0.005], [-0.129, 12.31, -0.156], [0.005, -0.156, 12.109]], "sites_fractional": [["N", 0.5535, 0.2547, 0.7472], ["Ba", 0.1535, 0.1374, 0.2175], ["Ba", 0.7896, 0.7566, 0.2026], ["Ba", 0.1105, 0.3114, 0.9879], ["O", 0.1052, 0.5843, 0.6194], ["O", 0.7237, 0.5261, 0.2087], ["Ti", 0.1852, 0.0708, 0.8632], ["Ba", 0.2041, 0.2095, 0.5178], ["Ba", 0.553, 0.8452, 0.4108], ["Ti", 0.7089, 0.0349, 0.5346], ["O", 0.4211, 0.4413, 0.6068], ["O", 0.9519, 0.8918, 0.7866], ["Ba", 0.9461, 0.0658, 0.6828], ["Ti", 0.4716, 0.3822, 0.4801], ["O", 0.3667, 0.3142, 0.3987], ["O", 0.3754, 0.7293, 0.7711], ["O", 0.3132, 0.0543, 0.3737], ["O", 0.7723, 0.919, 0.5901], ["Ba", 0.3437, 0.4427, 0.2367], ["O", 0.7419, 0.3532, 0.7847], ["Ba", 0.8289, 0.3678, 0.5652], ["Ba", 0.1328, 0.6859, 0.244], ["O", 0.7055, 0.7082, 0.3989], ["O", 0.2161, 0.5448, 0.4005], ["N", 0.5423, 0.213, 0.981], ["Ti", 0.6423, 0.2587, 0.0906], ["O", 0.673, 0.0209, 0.3905], ["O", 0.7455, 0.3091, 0.9893], ["N", 0.3696, 0.8326, 0.26], ["Ba", 0.8733, 0.1132, 0.0147], ["Ti", 0.0681, 0.5182, 0.7576], ["O", 0.226, 0.9346, 0.8349], ["Ti", 0.8683, 0.3646, 0.8655], ["Ti", 0.486, 0.7683, 0.8633], ["O", 0.1306, 0.5096, 0.0823], ["O", 0.9499, 0.6573, 0.104], ["Ba", 0.2713, 0.9166, 0.0574], ["O", 0.3298, 0.8502, 0.502], ["O", 0.5708, 0.0422, 0.6003], ["N", 0.0536, 0.6304, 0.8618], ["Ti", 0.6556, 0.4265, 0.291], ["Ba", 0.3411, 0.6369, 0.5677], ["O", 0.2999, 0.279, 0.1036], ["Ti", 0.4527, 0.7508, 0.1594], ["O", 0.427, 0.6062, 0.1454], ["Ba", 0.2848, 0.6036, 0.9454], ["O", 0.41, 0.0774, 0.123], ["O", 0.0412, 0.8968, 0.541], ["Ba", 0.9206, 0.4401, 0.2203], ["O", 0.7704, 0.3503, 0.3439], ["O", 0.1431, 0.1326, 0.7389], ["Ti", 0.3967, 0.1887, 0.0348], ["O", 0.058, 0.3734, 0.4852], ["O", 0.5877, 0.7945, 0.1886], ["O", 0.1505, 0.8953, 0.3136], ["O", 0.5674, 0.2705, 0.5014], ["O", 0.5413, 0.6834, 0.5562], ["O", 0.378, 0.1686, 0.6235], ["Ba", 0.9929, 0.8436, 0.9812], ["O", 0.4321, 0.7904, 0.01], ["O", 0.1682, 0.7506, 0.0557], ["N", 0.5541, 0.4884, 0.4014], ["O", 0.8023, 0.1491, 0.5458], ["O", 0.7982, 0.9054, 0.0249], ["Ba", 0.5922, 0.5325, 0.0319], ["Ba", 0.8772, 0.7399, 0.5154], ["Ba", 0.3554, 0.3279, 0.7902], ["Ti", 0.0224, 0.5746, 0.0053], ["O", 0.9351, 0.4494, 0.9827], ["Ba", 0.1144, 0.7994, 0.7121], ["Ti", 0.0334, 0.9411, 0.4017], ["O", 0.5293, 0.9025, 0.8327], ["Ba", 0.8402, 0.1503, 0.3213], ["O", 0.0382, 0.0889, 0.3958], ["Ba", 0.3877, 0.9565, 0.6874], ["O", 0.7374, 0.5578, 0.5724], ["Ba", 0.4991, 0.1477, 0.3184], ["Ti", 0.2926, 0.9088, 0.3704], ["O", 0.4508, 0.4836, 0.8925], ["Ba", 0.6014, 0.9759, 0.0403], ["N", 0.5664, 0.3449, 0.1929], ["O", 0.608, 0.6904, 0.8623], ["O", 0.9187, 0.8727, 0.341], ["O", 0.9382, 0.2423, 0.862], ["O", 0.9402, 0.4376, 0.748], ["O", 0.6941, 0.1382, 0.1536], ["Ti", 0.5219, 0.1848, 0.6197], ["O", 0.1005, 0.0655, 0.9893], ["O", 0.3116, 0.144, 0.9128], ["O", 0.7198, 0.1019, 0.8495], ["Ba", 0.7412, 0.8725, 0.8028], ["Ti", 0.0915, 0.5149, 0.4741], ["Ba", 0.5889, 0.5083, 0.7361], ["O", 0.1746, 0.4398, 0.8141], ["Ti", 0.6546, 0.2304, 0.8554], ["O", 0.9907, 0.2366, 0.1676], ["O", 0.9895, 0.5816, 0.3949], ["Ti", 0.6369, 0.6055, 0.4789]]}, "run_times": ["r²SCAN and HSE06 on the channel's crystal in our DFT code (4 atoms): 11 s on 16 vCPUs (Intel Xeon).", "melt, quench and vibrations of the glass with PET-MAD, 6 runs (98 atoms): 744 to 1,005 s each on 4 vCPUs (Intel Xeon).", "r²SCAN relaxation of the glass in our DFT code, 6 runs (98 atoms): 299 to 1,301 s each on 16 vCPUs (AMD EPYC, Intel Xeon).", "levels of the glass in our DFT code, once with HSE06 and twice with dielectric-dependent PBE0, 6 runs (98 atoms): 352 to 414 s each on 16 vCPUs (AMD EPYC).", "melt and quench of the insulator on the channel with PET-MAD, 10 runs (277 atoms): 538 to 1,816 s each on 16 vCPUs (AMD EPYC, Intel Xeon).", "r²SCAN relaxation of the stack in our DFT code, 10 runs (367 atoms): 672 to 2,663 s each on 16 vCPUs (AMD EPYC, Intel Xeon)."]}